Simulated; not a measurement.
{"series": "Selective deposition: Hf(OtBu)₄ [tetrakis(tert-butoxo)hafnium], with no inhibitor, on two surfaces. The first is each member in turn, and the second is amorphous HfO₂ with 6.7 OH per nm²", "what_changes": "the first surface", "about": "These values are gathered from the members' own records, and the series may have further members that aren't given here. A pair of members is compared in the methods that have both. The methods disagree on it if two put it in opposite orders, each by more than any stated margin, and it's otherwise too close to tell if one is within that margin. Signs are counted likewise. A percentage is null where the mean size is within the margin. Agreement between methods doesn't show that they're right.", "quantities": [{"quantity": "log₁₀ of the precursor's uptake on the first surface over that on the second, at 250 °C", "methods_and_checks": ["Plane-wave PAW DFT, on periodic slabs. Learned potentials quenched any glass and proposed the poses and paths, and r²SCAN+rVV10 refined the lowest, so it gives the structures, bond lengths and charges. The other functionals' energies are single points on those structures, with hybrids only where the slab has a gap. A lower pose or path may exist, and only a few sorts of first reaction were searched. Rates are by transition-state theory, with the precursor at 10 Pa, and some vibrations only estimated. They can't exceed the collisions, so methods that reach that limit agree whatever their barriers. The precursor's uptake is how often an empty site gains it for at least a second. Where the bound molecule stays that long, every collision is assumed to count, less any that a calculated saddle before that state turns back. Otherwise it's the collisions times the chance of its likeliest reaction that leaves its central atom there. It has a range where a product can fall back or carry that atom off, or where the whole molecule, if it ignored its neighbours, would fill most sites but leaves within a second, as the further step that uses that state up takes a second or no time. Where r²SCAN+rVV10 has a by-product leave within that second, its calculated exit is the further step, and gives no range. A method that gives a member such a range has no value for it, so the tallies leave it out, and can overstate the agreement. An H that splits off on a metal is assumed not to return. rev-vdW-DF2 and optB88-vdW are close kin, so their agreement shows little. A star marks what is bound to the surface, and ·H a molecule or ligand that has taken up a hydrogen. This method's transition states missed our check against measurements: r²SCAN+rVV10 put 18 of 19, mostly of small molecules on silicon and metals, lower against the gas than experiments do, and was off by 0.38 eV on average (76% of their mean size, or 3.7 decades in a rate at 250 °C), and rev-vdW-DF2 by 0.30 eV (59%). A second check judged r²SCAN+rVV10's mean errors by pass marks that we fixed beforehand. Its measurements are mostly of small molecules, and its desorptions mostly of weakly bound ones, near 200 K. The 55 free-energy barriers to desorption from metals were 22% off, mostly too high, which passes, but is no better than guessing one value for all (rev-vdW-DF2 was 30% off, mostly too low, and misses). Without Au and Ag r²SCAN+rVV10's error is 32%, which would miss. The 31 on bare oxides and graphite were 18% off, which passes (rev-vdW-DF2 was 29% off, and misses). The 20 prefactors of desorption were 1.5 decades off, mostly too high, which only just passes, but is no better than guessing one value for all. The 16 free-energy barriers to a first reaction on metals were 26% off, mostly too low, which misses (rev-vdW-DF2 was 26% off, mostly too low, and misses). The 14 free-energy barriers to a layer's decomposition on metals were 51% off, mostly too high, which misses, and is no better than guessing one value for all (rev-vdW-DF2 was 50% off, and misses). The worst was four times too high, in a perfect layer that left its fragments no free site, and 3 more layers gave no value. The 10 chances that a precursor reacts at a collision were 4.2 decades off, too high in 8, which misses, and is no better than guessing one value for all (rev-vdW-DF2 was 4.0 decades off, too high in 8, and misses). About half of those references are our estimates from the dose that saturates a face, whereas the calculation is for its best site. The 12 chances that H₂ or CH₄ reacts at a collision with a metal were 1.6 decades off, too high in 12, which passes (rev-vdW-DF2 was 1.0 decades off, too high in 10, and passes). The 43 full layers' densities were 27% off, which misses. On metals the outcome was right for 42 of 43 molecules that react on heating, and 18 of 27 that leave whole, which misses. Another 5 of its slowest cases hadn't ended. No rate was checked for a precursor of Mo, Ru or Hf, on a native oxide, or for any precursor on a layer. Such calculations failed our test of whether they predict a measured selectivity. A kinetic rule, which we fixed beforehand, turned their energies into a call of growth on one surface, on the other, or with no selectivity. It was right for 22 of 50 published cases (44%), where always saying “no selectivity” is right for 25. Of the 25 selective cases it got 6 and had 3 backwards, and it called 9 of the other 25 selective. Where all the functionals agreed it was right for 19 of 38. On 24 further cases it got 11, as does that same guess. This tests the slabs, the energies and that rule together, and says nothing of any one energy's accuracy. The simpler comparisons of rates that are given here weren't tested themselves, and neither they nor the methods' agreement should be read as a forecast of whether or where a film grows. Each surface is one small, ideal patch, which is taken to stay as it is. A rate is that of the most reactive site that was found, however scarce, so a face with few such sites can seem as reactive as one with many. Steps, grain boundaries, dirt, later reactions, the precursor's decomposition in the gas and the growth of nuclei are left out, so a ratio of first steps' rates isn't a film's selectivity."], "members": [{"member": "Cu₂O(100) with 5.6 bridging OH per nm² (a model of copper's native oxide)", "note": "By r²SCAN+rVV10, on oxidised Cu the precursor is taken up by reacting (O–H* + Hf(OtBu)₄ → O–Hf(OtBu)₃* + tBuOH), at about 10^4 s⁻¹. On HfO₂ the precursor is taken up by reacting (O–H* + Hf(OtBu)₄ → O–Hf(OtBu)₃* + tBuOH), at about 10^4 s⁻¹. Its calculated uptake is within tenfold on the two by r²SCAN+rVV10, optB88-vdW and HSE06-D3(BJ), but at least tenfold faster on HfO₂ by rev-vdW-DF2. It's over 1 s⁻¹ on both by r²SCAN+rVV10, optB88-vdW and HSE06-D3(BJ). Its binding on oxidised Cu has these doubts. The bound molecule comes within 2.1 Å of its periodic image, so its energy includes that contact. The face has rearranged under the bound molecule, in that 1 of its Cu–O bonds parted. The binding includes that, and no barrier to it was searched for. Its reaction on oxidised Cu has these doubts. On its path the molecule comes near its periodic image, so the values include that contact. Its reaction on HfO₂ has these doubts. A neighbouring proton served, and at the path's end its group hasn't got the reacting group's own in return.", "r²SCAN+rVV10": -0.1, "optB88-vdW": -0.1, "HSE06-D3(BJ)": 0.0}, {"member": "Ru(0001), with a quarter layer of O in hcp hollows (2×2)", "note": "By r²SCAN+rVV10, on O-covered Ru the precursor is taken up by reacting (Hf(OtBu)₄ → Hf(OtBu)₃* + OtBu*), at about 10^4 s⁻¹. On O-covered Ru part of that reaction's way has no calculated top, so the rate may be too high. On HfO₂ the precursor is taken up by reacting (O–H* + Hf(OtBu)₄ → O–Hf(OtBu)₃* + tBuOH), at about 10^4 s⁻¹. Its calculated uptake is within tenfold on the two by all 3 methods. It's over 1 s⁻¹ on both by all 3 methods. Its binding on O-covered Ru has these doubts. The face has rearranged under the bound molecule, in that 1 of its Ru–O bonds parted. The binding includes that, and no barrier to it was searched for. Its reaction on O-covered Ru has these doubts. One of its bonds parts where no saddle was located, so its saddle is that of another stage. Its saddle is very loose, or another motion's. Its reaction energy is that of a lower form of the product, to which no way was calculated. Its reaction on HfO₂ has these doubts. A neighbouring proton served, and at the path's end its group hasn't got the reacting group's own in return.", "r²SCAN+rVV10": 0.0, "rev-vdW-DF2": -0.4, "optB88-vdW": 0.0}, {"member": "TiN(111), with a full layer of NH in the places of the next N", "note": "By r²SCAN+rVV10, on NH-covered TiN the precursor is taken up by reacting (N–H* + Hf(OtBu)₄ → N–Hf(OtBu)₃* + tBuOH), at about 10^-4 s⁻¹. On NH-covered TiN part of that reaction's way has no calculated top, so the rate may be too high. On HfO₂ the precursor is taken up by reacting (O–H* + Hf(OtBu)₄ → O–Hf(OtBu)₃* + tBuOH), at about 10^4 s⁻¹. Its calculated uptake is at least tenfold faster on HfO₂ by all 3 methods. Its reaction on NH-covered TiN has these doubts. One of its bonds parts where no saddle was located, so its saddle is that of another stage. Its reaction on HfO₂ has these doubts. A neighbouring proton served, and at the path's end its group hasn't got the reacting group's own in return.", "r²SCAN+rVV10": -8.2, "rev-vdW-DF2": -11.1, "optB88-vdW": -6.3}, {"member": "TiN(111), with a full layer of O in the places of the next N, and H on one O in three", "note": "By r²SCAN+rVV10, on oxidised TiN the precursor is taken up by reacting (O–H* + Hf(OtBu)₄ → O–Hf(OtBu)₃* + tBuOH), at about 10^4 s⁻¹. On HfO₂ the precursor is taken up by reacting (O–H* + Hf(OtBu)₄ → O–Hf(OtBu)₃* + tBuOH), at about 10^4 s⁻¹. Its calculated uptake is within tenfold on the two by r²SCAN+rVV10 and optB88-vdW, but at least tenfold faster on HfO₂ by rev-vdW-DF2. It's over 1 s⁻¹ on both by all 3 methods. Its binding on oxidised TiN has these doubts. The search for poses also met a reacted state (Hf(OtBu)₄ → HfC₁₆H₃₆O₄(H₂)*, with what it took from the face in brackets) at about -2.3 eV in r²SCAN+rVV10, below the bound molecule and every product on the surface that is given. No path to it is given, so the molecule may be held more firmly than these values and rates suggest. Its reaction on HfO₂ has these doubts. A neighbouring proton served, and at the path's end its group hasn't got the reacting group's own in return. Our oxidised TiN ends in a closed, ordered layer, in which each O is bonded to three Ti, with no terminal OH or open Ti. In r²SCAN+rVV10 at 250 °C, eight inhibitors reacted 3 to 26 decades more slowly on it than on our amorphous TiO₂, so a real, disordered oxide on TiN may be far more reactive.", "r²SCAN+rVV10": 0.0, "rev-vdW-DF2": -1.8, "optB88-vdW": 0.0}, {"member": "a disordered RuO₂ layer on Ru(0001), with 3.8 OH per nm² (a model of ruthenium's native oxide)", "note": "By r²SCAN+rVV10, on oxidised Ru the precursor is taken up by reacting (O–H* + Hf(OtBu)₄ → O–Hf(OtBu)₃* + tBuOH), at about 10^4 s⁻¹. On HfO₂ the precursor is taken up by reacting (O–H* + Hf(OtBu)₄ → O–Hf(OtBu)₃* + tBuOH), at about 10^4 s⁻¹. Its calculated uptake is within tenfold on the two by all 3 methods. It's over 1 s⁻¹ on both by all 3 methods. Its reaction on oxidised Ru has these doubts. Another proposed path, which might be lower, came to nothing in DFT. Its reaction on HfO₂ has these doubts. A neighbouring proton served, and at the path's end its group hasn't got the reacting group's own in return.", "r²SCAN+rVV10": 0.0, "rev-vdW-DF2": 0.0, "optB88-vdW": 0.0}, {"member": "amorphous MoO₃ with 4.1 OH per nm² (a model of molybdenum's native oxide)", "note": "By r²SCAN+rVV10, on oxidised Mo the precursor is taken up by reacting (O–H* + Hf(OtBu)₄ → O–Hf(OtBu)₃* + tBuOH), at about 10^4 s⁻¹. On oxidised Mo DFT didn't search for a barrier on the way to that path's start, so the rate may be too high. On HfO₂ the precursor is taken up by reacting (O–H* + Hf(OtBu)₄ → O–Hf(OtBu)₃* + tBuOH), at about 10^4 s⁻¹. Its calculated uptake is within tenfold on the two by all 4 methods. It's over 1 s⁻¹ on both by all 4 methods. Its binding on oxidised Mo has these doubts. The bound molecule comes within 3.0 Å of its periodic image, so its energy includes that contact. The face has rearranged under the bound molecule, in that 1 of its Mo–O bonds parted. The binding includes that, and no barrier to it was searched for. The bound molecule has a bond far longer than in the gas (Hf–O, by 23%), so it's only loosely called whole. D3's coefficients for Mo switch near these structures, by a step of about 0.18 eV for each such atom, so HSE06-D3(BJ)'s values are less sure. Its reaction on HfO₂ has these doubts. A neighbouring proton served, and at the path's end its group hasn't got the reacting group's own in return.", "r²SCAN+rVV10": 0.0, "rev-vdW-DF2": 0.0, "optB88-vdW": 0.0, "HSE06-D3(BJ)": 0.0}, {"member": "amorphous WO₃ with 4.1 OH per nm² (a model of tungsten's native oxide)", "note": "By r²SCAN+rVV10, on oxidised W the precursor is taken up by reacting (O–H* + Hf(OtBu)₄ → O–Hf(OtBu)₃* + tBuOH), at about 10^4 s⁻¹. On oxidised W DFT didn't search for a barrier on the way to that path's start, so the rate may be too high. On HfO₂ the precursor is taken up by reacting (O–H* + Hf(OtBu)₄ → O–Hf(OtBu)₃* + tBuOH), at about 10^4 s⁻¹. Its calculated uptake is within tenfold on the two by all 5 methods. It's over 1 s⁻¹ on both by all 5 methods. Its binding on oxidised W has these doubts. D3's coefficients for W switch near these structures, by a step of about 0.13 eV for each such atom, so HSE06-D3(BJ)'s values are less sure. Its reaction on HfO₂ has these doubts. A neighbouring proton served, and at the path's end its group hasn't got the reacting group's own in return.", "r²SCAN+rVV10": 0.0, "rev-vdW-DF2": 0.0, "optB88-vdW": 0.0, "HSE06-D3(BJ)": 0.0, "ωB97M-V": 0.0}, {"member": "bare C54-TiSi₂(001)", "note": "By r²SCAN+rVV10, on TiSi₂(001) the precursor binds by 3.5 eV and stays, and is assumed to be taken up at every collision, which is an upper limit, as any barrier on its way in is left out. On HfO₂ the precursor is taken up by reacting (O–H* + Hf(OtBu)₄ → O–Hf(OtBu)₃* + tBuOH), at about 10^4 s⁻¹. Its calculated uptake is within tenfold on the two by all 3 methods. It's over 1 s⁻¹ on both by all 3 methods. Its reaction on HfO₂ has these doubts. A neighbouring proton served, and at the path's end its group hasn't got the reacting group's own in return.", "r²SCAN+rVV10": 0.0, "rev-vdW-DF2": 0.0, "optB88-vdW": 0.0}, {"member": "bare Cu(111)", "note": "By r²SCAN+rVV10, on Cu(111) the precursor is taken up by reacting (Hf(OtBu)₄ → Hf(OtBu)₃* + OtBu*), at about 10^3 s⁻¹. On HfO₂ the precursor is taken up by reacting (O–H* + Hf(OtBu)₄ → O–Hf(OtBu)₃* + tBuOH), at about 10^4 s⁻¹. Its calculated uptake is at least tenfold faster on HfO₂ by all 3 methods. It's over 1 s⁻¹ on both by r²SCAN+rVV10 and optB88-vdW. Its reaction on Cu(111) has these doubts. On its path the molecule comes near its periodic image, so the values include that contact. Its reaction energy is that of a lower form of the product, to which no way was calculated. Its reaction on HfO₂ has these doubts. A neighbouring proton served, and at the path's end its group hasn't got the reacting group's own in return.", "r²SCAN+rVV10": -1.0}, {"member": "bare Mo(110)", "note": "By r²SCAN+rVV10, on Mo(110) the precursor binds by 3.2 eV and stays, and is assumed to be taken up at every collision, which is an upper limit, as any barrier on its way in is left out. On HfO₂ the precursor is taken up by reacting (O–H* + Hf(OtBu)₄ → O–Hf(OtBu)₃* + tBuOH), at about 10^4 s⁻¹. Its calculated uptake is within tenfold on the two by all 3 methods. It's over 1 s⁻¹ on both by all 3 methods. Its reaction on HfO₂ has these doubts. A neighbouring proton served, and at the path's end its group hasn't got the reacting group's own in return.", "r²SCAN+rVV10": 0.0, "rev-vdW-DF2": 0.0, "optB88-vdW": 0.0}, {"member": "bare NiAl(110)", "note": "By r²SCAN+rVV10, on NiAl(110) the precursor is taken up by reacting (Hf(OtBu)₄ → C₁₆H₃₅HfO₄* + H*, by C–H scission), at about 10^3 s⁻¹. On NiAl(110) that holds only if the H that it loses doesn't return, which is unlikely unless it reacts further, as the step is uphill in free energy even with that H gone as H₂. On HfO₂ the precursor is taken up by reacting (O–H* + Hf(OtBu)₄ → O–Hf(OtBu)₃* + tBuOH), at about 10^4 s⁻¹. Its calculated uptake is within tenfold on the two by r²SCAN+rVV10, but at least tenfold faster on HfO₂ by rev-vdW-DF2 and optB88-vdW. It's over 1 s⁻¹ on both by r²SCAN+rVV10 and optB88-vdW. Its binding on NiAl(110) has these doubts. The bound molecule comes within 2.0 Å of its periodic image, so its energy includes that contact. Its reaction on NiAl(110) has these doubts. On its path the molecule comes near its periodic image, so the values include that contact. Its reaction on HfO₂ has these doubts. A neighbouring proton served, and at the path's end its group hasn't got the reacting group's own in return.", "r²SCAN+rVV10": -0.7, "rev-vdW-DF2": -5.2, "optB88-vdW": -1.6}, {"member": "bare Pt(111)", "note": "By r²SCAN+rVV10, on Pt(111) the precursor binds by 2.8 eV and stays, and is assumed to be taken up at every collision, which is an upper limit, as any barrier on its way in is left out. On HfO₂ the precursor is taken up by reacting (O–H* + Hf(OtBu)₄ → O–Hf(OtBu)₃* + tBuOH), at about 10^4 s⁻¹. Its calculated uptake is within tenfold on the two by all 3 methods. It's over 1 s⁻¹ on both by all 3 methods. Its binding on Pt(111) has these doubts. The program warned of the electronic state or energy of the bound molecule (unconfirmed nonmagnetic state). Its reaction on HfO₂ has these doubts. A neighbouring proton served, and at the path's end its group hasn't got the reacting group's own in return.", "r²SCAN+rVV10": 0.0, "rev-vdW-DF2": 0.0, "optB88-vdW": 0.0}, {"member": "bare Ru(0001)", "note": "By r²SCAN+rVV10, on Ru(0001) the precursor binds by 2.9 eV and stays, and is assumed to be taken up at every collision, which is an upper limit, as any barrier on its way in is left out. On HfO₂ the precursor is taken up by reacting (O–H* + Hf(OtBu)₄ → O–Hf(OtBu)₃* + tBuOH), at about 10^4 s⁻¹. Its calculated uptake is within tenfold on the two by all 3 methods. It's over 1 s⁻¹ on both by all 3 methods. Its reaction on HfO₂ has these doubts. A neighbouring proton served, and at the path's end its group hasn't got the reacting group's own in return.", "r²SCAN+rVV10": 0.0, "rev-vdW-DF2": 0.0, "optB88-vdW": 0.0}, {"member": "bare TiN(100)", "note": "By r²SCAN+rVV10, on TiN(100) the precursor binds by 3.7 eV and stays, and is assumed to be taken up at every collision, which is an upper limit, as any barrier on its way in is left out. On HfO₂ the precursor is taken up by reacting (O–H* + Hf(OtBu)₄ → O–Hf(OtBu)₃* + tBuOH), at about 10^4 s⁻¹. Its calculated uptake is within tenfold on the two by all 3 methods. It's over 1 s⁻¹ on both by all 3 methods. Its reaction on HfO₂ has these doubts. A neighbouring proton served, and at the path's end its group hasn't got the reacting group's own in return.", "r²SCAN+rVV10": 0.0, "rev-vdW-DF2": 0.0, "optB88-vdW": 0.0}]}, {"quantity": "the precursor's binding energy on the first clean surface less that on the second, in eV, which is negative where the first binds it more strongly", "methods_and_checks": ["Plane-wave PAW DFT, on periodic slabs. Learned potentials quenched any glass and proposed the poses and paths, and r²SCAN+rVV10 refined the lowest, so it gives the structures, bond lengths and charges. The other functionals' energies are single points on those structures, with hybrids only where the slab has a gap. A lower pose or path may exist, and only a few sorts of first reaction were searched. This method's transition states missed our check against measurements: r²SCAN+rVV10 put 18 of 19, mostly of small molecules on silicon and metals, lower against the gas than experiments do, and was off by 0.38 eV on average (76% of their mean size, or 3.7 decades in a rate at 250 °C), and rev-vdW-DF2 by 0.30 eV (59%). A second check judged r²SCAN+rVV10's mean errors by pass marks that we fixed beforehand. Its measurements are mostly of small molecules, and its desorptions mostly of weakly bound ones, near 200 K. The 55 free-energy barriers to desorption from metals were 22% off, mostly too high, which passes, but is no better than guessing one value for all (rev-vdW-DF2 was 30% off, mostly too low, and misses). Without Au and Ag r²SCAN+rVV10's error is 32%, which would miss. The 31 on bare oxides and graphite were 18% off, which passes (rev-vdW-DF2 was 29% off, and misses). The 20 prefactors of desorption were 1.5 decades off, mostly too high, which only just passes, but is no better than guessing one value for all. The 16 free-energy barriers to a first reaction on metals were 26% off, mostly too low, which misses (rev-vdW-DF2 was 26% off, mostly too low, and misses). The 14 free-energy barriers to a layer's decomposition on metals were 51% off, mostly too high, which misses, and is no better than guessing one value for all (rev-vdW-DF2 was 50% off, and misses). The worst was four times too high, in a perfect layer that left its fragments no free site, and 3 more layers gave no value. The 10 chances that a precursor reacts at a collision were 4.2 decades off, too high in 8, which misses, and is no better than guessing one value for all (rev-vdW-DF2 was 4.0 decades off, too high in 8, and misses). About half of those references are our estimates from the dose that saturates a face, whereas the calculation is for its best site. The 12 chances that H₂ or CH₄ reacts at a collision with a metal were 1.6 decades off, too high in 12, which passes (rev-vdW-DF2 was 1.0 decades off, too high in 10, and passes). The 43 full layers' densities were 27% off, which misses. On metals the outcome was right for 42 of 43 molecules that react on heating, and 18 of 27 that leave whole, which misses. Another 5 of its slowest cases hadn't ended. No rate was checked for a precursor of Mo, Ru or Hf, on a native oxide, or for any precursor on a layer. These are calculated steps on ideal slabs, and no forecast of whether or where a film grows, even where the methods agree. A rule that we built on such steps called 22 of 50 published cases of selective deposition rightly (44%), where always saying “no selectivity” gets 25."], "members": [{"member": "Cu₂O(100) with 5.6 bridging OH per nm² (a model of copper's native oxide)", "note": "Its binding on oxidised Cu has these doubts. The bound molecule comes within 2.1 Å of its periodic image, so its energy includes that contact. The face has rearranged under the bound molecule, in that 1 of its Cu–O bonds parted. The binding includes that, and no barrier to it was searched for.", "r²SCAN+rVV10": 1.04, "rev-vdW-DF2": 0.98, "optB88-vdW": 0.98, "HSE06-D3(BJ)": 1.04}, {"member": "Ru(0001), with a quarter layer of O in hcp hollows (2×2)", "note": "Its binding on O-covered Ru has these doubts. The face has rearranged under the bound molecule, in that 1 of its Ru–O bonds parted. The binding includes that, and no barrier to it was searched for.", "r²SCAN+rVV10": 0.21, "rev-vdW-DF2": 0.34, "optB88-vdW": 0.6}, {"member": "TiN(111), with a full layer of NH in the places of the next N", "r²SCAN+rVV10": 1.44, "rev-vdW-DF2": 0.97, "optB88-vdW": 1.16}, {"member": "TiN(111), with a full layer of O in the places of the next N, and H on one O in three", "note": "Its binding on oxidised TiN has these doubts. The search for poses also met a reacted state (Hf(OtBu)₄ → HfC₁₆H₃₆O₄(H₂)*, with what it took from the face in brackets) at about -2.3 eV in r²SCAN+rVV10, below the bound molecule and every product on the surface that is given. No path to it is given, so the molecule may be held more firmly than these values and rates suggest. Our oxidised TiN ends in a closed, ordered layer, in which each O is bonded to three Ti, with no terminal OH or open Ti. In r²SCAN+rVV10 at 250 °C, eight inhibitors reacted 3 to 26 decades more slowly on it than on our amorphous TiO₂, so a real, disordered oxide on TiN may be far more reactive.", "r²SCAN+rVV10": 0.78, "rev-vdW-DF2": 0.57, "optB88-vdW": 0.66}, {"member": "a disordered RuO₂ layer on Ru(0001), with 3.8 OH per nm² (a model of ruthenium's native oxide)", "r²SCAN+rVV10": 0.3, "rev-vdW-DF2": 0.14, "optB88-vdW": 0.25}, {"member": "amorphous MoO₃ with 4.1 OH per nm² (a model of molybdenum's native oxide)", "note": "Its binding on oxidised Mo has these doubts. The bound molecule comes within 3.0 Å of its periodic image, so its energy includes that contact. The face has rearranged under the bound molecule, in that 1 of its Mo–O bonds parted. The binding includes that, and no barrier to it was searched for. The bound molecule has a bond far longer than in the gas (Hf–O, by 23%), so it's only loosely called whole. D3's coefficients for Mo switch near these structures, by a step of about 0.18 eV for each such atom, so HSE06-D3(BJ)'s values are less sure.", "r²SCAN+rVV10": 0.64, "rev-vdW-DF2": 0.29, "optB88-vdW": 0.27, "HSE06-D3(BJ)": 0.82}, {"member": "amorphous WO₃ with 4.1 OH per nm² (a model of tungsten's native oxide)", "note": "Its binding on oxidised W has these doubts. D3's coefficients for W switch near these structures, by a step of about 0.13 eV for each such atom, so HSE06-D3(BJ)'s values are less sure.", "r²SCAN+rVV10": 1.04, "rev-vdW-DF2": 0.63, "optB88-vdW": 0.68, "HSE06-D3(BJ)": 1.12, "ωB97M-V": 1.17}, {"member": "bare C54-TiSi₂(001)", "r²SCAN+rVV10": -1.04, "rev-vdW-DF2": -1.36, "optB88-vdW": -1.09}, {"member": "bare Cu(111)", "r²SCAN+rVV10": 0.89, "rev-vdW-DF2": 0.98, "optB88-vdW": 1.16}, {"member": "bare Mo(110)", "r²SCAN+rVV10": -0.73, "rev-vdW-DF2": -0.76, "optB88-vdW": -0.38}, {"member": "bare NiAl(110)", "note": "Its binding on NiAl(110) has these doubts. The bound molecule comes within 2.0 Å of its periodic image, so its energy includes that contact.", "r²SCAN+rVV10": 0.52, "rev-vdW-DF2": 0.26, "optB88-vdW": 0.34}, {"member": "bare Pt(111)", "note": "Its binding on Pt(111) has these doubts. The program warned of the electronic state or energy of the bound molecule (unconfirmed nonmagnetic state).", "r²SCAN+rVV10": -0.28, "rev-vdW-DF2": -0.09, "optB88-vdW": 0.14}, {"member": "bare Ru(0001)", "r²SCAN+rVV10": -0.4, "rev-vdW-DF2": -0.26, "optB88-vdW": 0.07}, {"member": "bare TiN(100)", "r²SCAN+rVV10": -1.22, "rev-vdW-DF2": -1.08, "optB88-vdW": -1.02}]}]}